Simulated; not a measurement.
{"formula": "V2RhPd2", "space_group": "I4/mmm", "property": "magnetic ground state among collinear orders", "method": {"name": "r²SCAN", "program": "dft", "known_error": "On metals of V to Ni other than oxides and halides in our tests, it told rightly whether a magnet has a net moment or is an antiferromagnet in 82 of 96, made strong magnets' net moments 14% too large on average, and gave moments to 13 of 22 that have no magnetic order. Its competing phases and elements may have used any of our builds. Put on one zero, their energies agreed within 0.13 meV per atom in nine of ten, but about one magnetic run in fifty ended in another state."}, "notes": ["The moments are spins alone, and a site's is that within a sphere whose radius is about 0.4 of its atom's shortest bond.", "Plain r²SCAN's moments in the antiferromagnetic metals that we tested were about right where the measured ones are large, but 1 to 2 μB too high where those are about 2 μB or less. Plain r²SCAN also gives moments, small or large, to many metals that have no magnetic order."], "caution": "Some of these results are doubtful; see the notes after them.", "structure": {"cell": {"a": 2.722, "c": 18.93}, "sites": [["V", "4e", 0, 0, 0.405], ["Rh", "2a", 0, 0, 0], ["Pd", "4e", 0, 0, 0.1945]], "relaxed_in": "r²SCAN", "starting_structure": "a calculated one from the Alexandria database"}, "values": {"magnetic_order": "antiferromagnetic", "kind_of_order_is_decided_in_this_method": true, "net_moment_μB_per_formula_unit": 0.0, "site_moments_μB": {"V": [0.9, -0.9]}, "list_of_orders": [{"order": "the ground state's order (spins opposed in all of the V–V pairs at 2.70 Å and none at 3.61 Å)", "energy_meV_per_magnetic_atom": -18.4}, {"order": "spins opposed in all of the V–V pairs at 2.70 Å and all at 3.61 Å", "energy_meV_per_magnetic_atom": -11.2}, {"order": "no moments", "energy_meV_per_magnetic_atom": 0}, {"order": "spins opposed in half of the V–V pairs at 2.70 Å and all at 3.61 Å", "energy_meV_per_magnetic_atom": 3.0}]}, "ground_state": {"method": "r²SCAN", "program": "dft", "energy_above_hull_meV_per_atom": 24}, "notes_on_the_results": {"notes": ["By their coarse meshes of k-points, the list's energies can be several meV off.", "Spins are opposed in all of the V–V pairs at 2.72 Å and in none at 3.60 Å. The spins form alternating (110) layers, 1.9 Å apart. Only some starts reach its moments, and DFT often gives such a metal moments that the real one lacks, so this one's may not be real.", "This is the lowest state found from 11 collinear starts. The list's distances and energies, per V, are from rougher runs with fewer k-points, on the structure relaxed from parallel spins. With the two compared states relaxed and with the full k-points, this state lies 23 meV per V below the state without moments. The list leaves out further states, from +4.0 up."]}}